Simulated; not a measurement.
{"formula": "Y6SnTe5", "space_group": "C2/m", "property": "Bader charges", "method": {"name": "r²SCAN+rVV10, with Bader's analysis of the density", "program": "our DFT code", "known_error": "In our tests on over 100 crystals, our DFT code's and VASP's mean charges of an element differed by 0.01 e in the median, and by about 0.3 e at most, in perchlorates, where our DFT code's match a calculation with all the electrons."}, "notes": ["A Bader charge is not an oxidation state: in a salt it's usually smaller, and in an alloy it also counts how the atoms share the space.", "Our own script averages the atoms' charges, and gives any maximum of the density on a bond between two like atoms of a non-metal or metalloid to those atoms.", "Electrons between the atoms, as in an electride, count as an atom's unless the density has a maximum there.", "The values leave out spin–orbit coupling."], "values": {"mean_charges_e": {"Y": 1.65, "Sn": -2.13, "Te": -1.56}, "mean_basin_volumes_Å3": {"Y": 17.3, "Sn": 41.8, "Te": 41.0}}, "structure": {"cell": {"a": 7.548, "b": 13.055, "c": 7.547, "beta": 109.44}, "sites": [["Y", "4i", 0.2398, 0, 0.7543], ["Y", "8j", 0.2417, 0.162, 0.2425], ["Sn", "2a", 0, 0, 0], ["Te", "2d", 0, 0.5, 0.5], ["Te", "4g", 0, 0.3344, 0], ["Te", "4h", 0, 0.1708, 0.5]], "relaxed_in": "r²SCAN+rVV10", "starting_structure": "a calculated one from the Alexandria database"}, "ground_state": {"method": "r²SCAN+rVV10", "program": "our DFT code", "energy_above_hull_meV_per_atom": 6, "magnetic_order": "none"}, "run_times": {"this_property": ["Our DFT code, r²SCAN+rVV10 single point with Bader charges (12 atoms, 256 k-points): 27 s on 16 vCPUs (AMD EPYC)."]}}